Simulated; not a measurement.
{"formula": "Ca2ZnAsP", "space_group": "P2_1/m", "property": "spin–orbit splittings at the band edges", "method": {"name": "r²SCAN with spin–orbit coupling", "program": "dft", "known_error": "In our tests on 11 semiconductors with no atom heavier than tellurium, r²SCAN's split-off energies were typically 5% under the measured ones (in Carrier and Wei, arXiv:cond-mat/0403409), while its gaps are usually too narrow, and its spin splittings have had only one test against measurement (Sakano et al., arXiv:1205.3005)."}, "notes": ["The bands, and so the gap, were made self-consistent with spin–orbit coupling, with no atom moved.", "The crystal has an inversion, which with time reversal keeps every level twofold, so no band's spins are split."], "caution": "The crystal's structure or ground state is in some doubt; see the notes after the results.", "values": {"r²SCAN_gap_without_the_coupling_eV": 0.79, "r²SCAN_gap_with_the_coupling_eV": 0.75, "valence_top_at": "Γ", "conduction_bottom_at": "Γ", "valence_split_off_energy_eV": 0.17, "valence_spin_splitting_meV": 0, "valence_spin_splitting_coefficient_α_eV_Å": 0, "conduction_spin_splitting_meV": 0, "conduction_spin_splitting_coefficient_α_eV_Å": 0}, "structure": {"cell": {"a": 6.34, "b": 4.231, "c": 8.609, "beta": 93.41}, "sites": [["Ca", "2e", 0.1638, 0.25, 0.3515], ["Ca", "2e", 0.2445, 0.25, 0.9147], ["Zn", "2e", 0.512, 0.25, 0.6413], ["As", "2e", 0.7102, 0.25, 0.3816], ["P", "2e", 0.7599, 0.25, 0.8625]], "relaxed_in": "r²SCAN", "starting_structure": "a calculated one from the Alexandria database"}, "ground_state": {"method": "r²SCAN", "program": "dft", "energy_above_hull_meV_per_atom": 56, "magnetic_order": "none"}, "notes_on_the_results": {"notes": ["Without the coupling, the valence edge at Γ has three levels within 228 meV. With it, the second pair of levels there lies 98 meV lower than the first, and the third 296 meV lower. That fits one threefold level which the crystal field has split, with a split-off energy of 166 meV, though the levels' orbitals weren't examined.", "Without the coupling, the conduction edge isn't a threefold level that lies clear of the other bands, so it gets no split-off energy.", "The remaining notes are on the crystal's structure and ground state.", "The crystal's relaxation moved far from the starting structure.", "At its size, the gap in r²SCAN is typically 20 to 40% too narrow, by our tests, and can be under half the real one."]}, "run_times": {"this_property": ["r²SCAN+SOC single point with band energies (10 atoms, 80 k-points, with a search for the band edges over many further k-points): 12 s on 16 vCPUs (AMD EPYC)."]}}